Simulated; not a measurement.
{"formula": "BaPdF6", "space_group": "R-3m", "property": "relaxed structure and formation energy", "method": {"name": "r²SCAN", "program": "our DFT code", "known_error": "On oxides and halides in our tests, it missed measured formation enthalpies by 0.07 eV per atom and volumes by 1% on average. Its competing phases and elements may have used any of our builds. Put on one zero, their energies agreed within 0.13 meV per atom in nine of ten, but about one magnetic run in fifty ended in another state."}, "notes": ["The hull is built from a list of measured and predicted phases of these elements, in the same method. Most of those were relaxed by a learned potential and then loosely by DFT, which in a few left the potential's cell as it was.", "In our tests the cohesive energies of 22 transition metals missed by 0.4 eV per atom on average, and a compound carries its elements' errors in proportion.", "The formation energy is relative to bcc Ba, fcc Pd (ferromagnetic in r²SCAN, unlike the real metal; the moments lower that metal by about 10 meV per Pd atom) and F₂ molecules.", "In our tests on compounds of Rh, Ir, Pd, Pt or Au with oxygen or a halogen, the gap in r²SCAN was typically 30 to 50% narrower than HSE06's, which may itself be too wide."], "caution": "Some of these results are doubtful; see the notes after them.", "structure": {"cell": {"a": 7.476, "c": 7.179}, "sites": [["Ba", "3a", 0, 0, 0], ["Pd", "3b", 0, 0, 0.5], ["F", "18h", 0.1167, 0.8833, 0.664]], "relaxed_in": "r²SCAN", "before_relaxation": {"source": "a calculated one from the Open Quantum Materials Database", "space_group": "R-3m", "cell": {"a": 7.308, "c": 7.068}, "sites": [["Ba", "3a", 0, 0, 0], ["Pd", "3b", 0, 0, 0.5], ["F", "18h", 0.1198, 0.8802, 0.669]]}}, "values": {"formation_energy_eV_per_atom": -2.614, "energy_above_hull_meV_per_atom": 0, "cohesive_energy_eV_per_atom": 4.04, "band_gap_eV": 2.52, "gap_is_direct": false, "least_direct_gap_eV": 2.58, "density_g_per_cm3": 5.13, "volume_Å3_per_atom": 14.48, "magnetic_order": "none", "dimensions_of_bonding": 3, "is_polar": false, "nearest_neighbours_Å": {"Pd–F": 1.92, "Ba–F": 2.81}, "neighbours": {"Ba": "12 F (6 at 2.81 and 6 at 2.85 Å)", "Pd": "6 F at 1.92 Å [PdF₆ octahedron, angles 86 to 94°]", "F": "1 Pd at 1.92 Å and 2 Ba at 2.81 and 2.85 Å"}, "shortest_distances_of_other_pairs_Å": {"Ba–Pd": 3.59}, "lowest_mixture_of_other_formulas": [{"formula": "PdF4", "space_group": "I4_1md", "share_of_atoms": 0.625, "formation_energy_eV_per_atom": -1.362, "structure_is_from": "the Materials Project"}, {"formula": "BaF2", "space_group": "Fm-3m", "share_of_atoms": 0.375, "formation_energy_eV_per_atom": -4.183, "structure_is_from": "the Materials Project"}], "energy_above_that_mixture_meV_per_atom": -194}, "notes_on_the_results": {"notes": ["A learned potential took the relaxation's first steps, and DFT finished it. Its relaxation looked for no distortion of lower symmetry, except any that an order of spins or orbitals brings. A separate calculation of its harmonic phonons, in the same method, gave an imaginary mode. That may mean that the crystal would distort at 0 K. These values are for the structure as given.", "Through its 12 F, Ba shares faces with 2 Pd, edges with 6 Ba, and corners with 6 Pd. Through its 6 F, Pd shares faces with 2 Ba, and corners with 6 Ba.", "An estimate puts this formula's other structure higher. It rests on a stored DFT result in VASP's r²SCAN+rVV10, shifted by a fit to the scale of our DFT code's r²SCAN. Only the shift depends on a structure that a learned potential relaxed. The nearest is in space group R-3, and is estimated to lie about 60 meV per atom higher.", "The relaxed crystal is itself among the listed phases, one built by analogy with a form of BaNiF₆.", "No moments survive from a start with parallel spins.", "The band gap is indirect, from the zone-boundary point k = (0.5, 0.5, 0) to Γ. The least direct gap lies at the zone-boundary point k = (0.5, 0.5, 0). Here k is in the reciprocal axes of the conventional cell."]}, "run_times": {"relaxation_and_ground_state": ["The learned potential PET-MAD, first guess at the structure, which DFT may not use (8 atoms): 11 s on 4 vCPUs (AMD EPYC).", "Our DFT code, r²SCAN single point, 2 runs (8 atoms): 6 s (100 k-points, spin-polarised) and 10 s (325 k-points) on 4 vCPUs (AMD EPYC).", "Our DFT code, r²SCAN relaxation (8 atoms, 100 k-points, 6 steps): 9 s on 4 vCPUs (AMD EPYC).", "Our DFT code, r²SCAN single point with band energies, 2 runs (8 atoms, 100 k-points): 4 s (bands at 8 k-points) and 8 s (bands at 83 k-points) on 4 vCPUs (AMD EPYC).", "Together these used 3.2 vCPU-minutes."]}}